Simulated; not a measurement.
{"material": "amorphous Sr₀.₆Si₀.₄O₁.₀₂N₀.₂₅ on GaN", "family": "amorphous insulators on GaN and silicon carbide", "design": {"channel": "GaN", "host": "Sr", "guest": "Si", "share": 0.4, "nitrogen": 0.2}, "what": "one periodic stack of amorphous Sr₀.₆Si₀.₄O₁.₀₂N₀.₂₅ and GaN(0001), with two interfaces", "formula": "Ga120Sr30H18N134O58Si20", "method": "Quenched from the melt with the learned potential PET-MAD, and partly relaxed in r²SCAN with the channel's inner planes held. The barriers use this stack's line-up, HSE06 edges for the channel, and dielectric-dependent PBE0 edges for the vibrating glass. The channel is two mirrored halves, whose backs are capped with hydrogen and face each other across a gap.", "check_against_measurements": {"summary": "Barriers for holes were compared with 18 photoemission values from three groups, mostly of simple oxides on GaN. A change of insulator within one group's values was 0.63 eV off, against 1.03 eV for predicting no change, but among the metal oxides alone it was hardly better than predicting no change. Barriers for electrons failed the same check (1.6 eV off, no better than no change), and oxynitrides, the interface's own dipole and the other properties are unchecked.", "properties": {"barrier for holes": {"bar": "missed, with an error in a change of 0.63 eV, where 0.5 was allowed and predicting no change gives 1.03", "least_change_taken_as_resolved": "0.65 eV"}}, "failed": {"barrier for electrons": "an error in a change of 1.63 eV, against a bar of 0.50 and 1.60 for predicting no change"}}, "known_limit": "Against 12 measured cases on GaN and SiC, ten of this method's conduction edges were within about 0.8 eV, as often high as low. MgO's was about 3 eV too low, and that of an oxide of Al and Ti 1.5 eV too high. So a change in the barrier for electrons between insulators was no better than predicting none.", "caveats": ["By our own rule, a cell is partly crystallised if its cations' strongest Bragg peak is over half a perfect crystal's. Glassy ones have 0.15 to 0.4 of it, and some lie between.", "The hybrid's gaps of these glasses can miss those of real films by about 2 eV either way. Silica's is 9.9 eV against a measured 8.9 (Afanas'ev and Stesmans, 2000), and MgO's barriers on GaN are 2.3 eV for holes and 0.1 for electrons, against a measured 1.2 and 2.8 (Supardan and colleagues, 2019)."], "quench_ps": 13.8, "partly_crystallised": false, "strongest_bragg_peak_of_the_cations": 0.188, "barriers_ev": {"electrons": 1.678, "holes": -0.016}, "r2scan_gap_at_one_k_point_ev": 0.043, "largest_force_left_ev_angstrom": 0.369, "structure_from_learned_potential": {"lattice_angstrom": [[9.567, 5.524, 0.0], [-9.567, 5.524, 0.0], [0.0, 0.0, 48.586]], "sites_fractional": [["Ga", 0.0051, 0.5024, 0.5766], ["Ga", 0.1611, 0.832, 0.5792], ["Ga", 0.9977, 0.9978, 0.5705], ["Ga", 0.1715, 0.3419, 0.5805], ["Ga", 0.3372, 0.671, 0.5772], ["Ga", 0.3336, 0.1647, 0.5707], ["Ga", 0.4997, 0.5068, 0.5782], ["Ga", 0.667, 0.8409, 0.5807], ["Ga", 0.5148, 0.0168, 0.5788], ["Ga", 0.6749, 0.3356, 0.5682], ["Ga", 0.825, 0.6608, 0.5814], ["Ga", 0.8457, 0.1744, 0.5763], ["N", 0.1695, 0.6709, 0.565], ["N", 0.3347, 0.9986, 0.5653], ["N", 0.1676, 0.1705, 0.5664], ["N", 0.3342, 0.5013, 0.5643], ["N", 0.5024, 0.8423, 0.5657], ["N", 0.5033, 0.3361, 0.5667], ["N", 0.666, 0.6711, 0.5661], ["N", 0.8339, 0.0027, 0.5641], ["N", 0.6792, 0.1717, 0.5622], ["N", 0.8393, 0.5062, 0.5641], ["N", 0.9932, 0.8279, 0.5652], ["N", 0.0097, 0.3394, 0.5635], ["Ga", 0.1678, 0.6672, 0.5242], ["Ga", 0.3335, 0.9966, 0.5237], ["Ga", 0.1659, 0.1689, 0.5226], ["Ga", 0.3328, 0.5004, 0.524], ["Ga", 0.5006, 0.834, 0.5247], ["Ga", 0.5003, 0.3357, 0.5221], ["Ga", 0.6675, 0.6685, 0.525], ["Ga", 0.8306, 0.9994, 0.5232], ["Ga", 0.6677, 0.1643, 0.5221], ["Ga", 0.8374, 0.5042, 0.5229], ["Ga", 0.999, 0.8303, 0.5237], ["Ga", 0.0015, 0.3344, 0.5236], ["N", 0.0, 0.5, 0.5109], ["N", 0.1667, 0.8333, 0.5109], ["N", 0.0, 0.0, 0.5109], ["N", 0.1667, 0.3333, 0.5109], ["N", 0.3333, 0.6667, 0.5109], ["N", 0.3333, 0.1667, 0.5109], ["N", 0.5, 0.5, 0.5109], ["N", 0.6667, 0.8333, 0.5109], ["N", 0.5, 0.0, 0.5109], ["N", 0.6667, 0.3333, 0.5109], ["N", 0.8333, 0.6667, 0.5109], ["N", 0.8333, 0.1667, 0.5109], ["Ga", 0.0, 0.5, 0.4706], ["Ga", 0.1667, 0.8333, 0.4706], ["Ga", 0.0, 0.0, 0.4706], ["Ga", 0.1667, 0.3333, 0.4706], ["Ga", 0.3333, 0.6667, 0.4706], ["Ga", 0.3333, 0.1667, 0.4706], ["Ga", 0.5, 0.5, 0.4706], ["Ga", 0.6667, 0.8333, 0.4706], ["Ga", 0.5, 0.0, 0.4706], ["Ga", 0.6667, 0.3333, 0.4706], ["Ga", 0.8333, 0.6667, 0.4706], ["Ga", 0.8333, 0.1667, 0.4706], ["N", 0.1667, 0.6667, 0.4574], ["N", 0.3333, 1.0, 0.4574], ["N", 0.1667, 0.1667, 0.4574], ["N", 0.3333, 0.5, 0.4574], ["N", 0.5, 0.8333, 0.4574], ["N", 0.5, 0.3333, 0.4574], ["N", 0.6667, 0.6667, 0.4574], ["N", 0.8333, 1.0, 0.4574], ["N", 0.6667, 0.1667, 0.4574], ["N", 0.8333, 0.5, 0.4574], ["N", 0.0, 0.8333, 0.4574], ["N", 1.0, 0.3333, 0.4574], ["Ga", 0.1667, 0.6667, 0.4171], ["Ga", 0.3333, 1.0, 0.4171], ["Ga", 0.1667, 0.1667, 0.4171], ["Ga", 0.3333, 0.5, 0.4171], ["Ga", 0.5, 0.8333, 0.4171], ["Ga", 0.5, 0.3333, 0.4171], ["Ga", 0.6667, 0.6667, 0.4171], ["Ga", 0.8333, 1.0, 0.4171], ["Ga", 0.6667, 0.1667, 0.4171], ["Ga", 0.8333, 0.5, 0.4171], ["Ga", 0.0, 0.8333, 0.4171], ["Ga", 1.0, 0.3333, 0.4171], ["N", 0.0, 0.5, 0.4039], ["N", 0.1667, 0.8333, 0.4039], ["N", 0.0, 0.0, 0.4039], ["N", 0.1667, 0.3333, 0.4039], ["N", 0.3333, 0.6667, 0.4039], ["N", 0.3333, 0.1667, 0.4039], ["N", 0.5, 0.5, 0.4039], ["N", 0.6667, 0.8333, 0.4039], ["N", 0.5, 0.0, 0.4039], ["N", 0.6667, 0.3333, 0.4039], ["N", 0.8333, 0.6667, 0.4039], ["N", 0.8333, 0.1667, 0.4039], ["Ga", 0.0, 0.5, 0.3637], ["Ga", 0.1667, 0.8333, 0.3637], ["Ga", 0.0, 0.0, 0.3637], ["Ga", 0.1667, 0.3333, 0.3637], ["Ga", 0.3333, 0.6667, 0.3637], ["Ga", 0.3333, 0.1667, 0.3637], ["Ga", 0.5, 0.5, 0.3637], ["Ga", 0.6667, 0.8333, 0.3637], ["Ga", 0.5, 0.0, 0.3637], ["Ga", 0.6667, 0.3333, 0.3637], ["Ga", 0.8333, 0.6667, 0.3637], ["Ga", 0.8333, 0.1667, 0.3637], ["N", 0.1667, 0.6667, 0.3505], ["N", 0.3333, 1.0, 0.3505], ["N", 0.1667, 0.1667, 0.3505], ["N", 0.3333, 0.5, 0.3505], ["N", 0.5, 0.8333, 0.3505], ["N", 0.5, 0.3333, 0.3505], ["N", 0.6667, 0.6667, 0.3505], ["N", 0.8333, 1.0, 0.3505], ["N", 0.6667, 0.1667, 0.3505], ["N", 0.8333, 0.5, 0.3505], ["N", 0.0, 0.8333, 0.3505], ["N", 1.0, 0.3333, 0.3505], ["H", 0.3333, 1.0, 0.3295], ["H", 0.1667, 0.1667, 0.3295], ["H", 0.3333, 0.5, 0.3295], ["H", 0.5, 0.8333, 0.3295], ["H", 0.6667, 0.6667, 0.3295], ["H", 0.6667, 0.1667, 0.3295], ["H", 0.8333, 0.5, 0.3295], ["H", 0.0, 0.8333, 0.3295], ["H", 1.0, 0.3333, 0.3295], ["Ga", 0.0003, 0.5019, 0.9987], ["Ga", 0.1637, 0.831, 0.9991], ["Ga", 0.002, 0.0127, 0.9999], ["Ga", 0.1485, 0.3147, 0.0018], ["Ga", 0.3473, 0.6665, 0.001], ["Ga", 0.3296, 0.1571, 0.0034], ["Ga", 0.4731, 0.4845, 0.9918], ["Ga", 0.6411, 0.8089, 0.0004], ["Ga", 0.4997, 0.996, 0.0047], ["Ga", 0.6629, 0.3289, 0.0022], ["Ga", 0.8312, 0.6643, 0.9983], ["Ga", 0.8261, 0.1609, 0.0031], ["N", 0.172, 0.6657, 0.0114], ["N", 0.3296, 0.9909, 0.014], ["N", 0.1666, 0.1628, 0.0166], ["N", 0.3188, 0.4856, 0.0118], ["N", 0.4975, 0.8326, 0.0169], ["N", 0.4952, 0.3317, 0.0116], ["N", 0.657, 0.6495, 0.0101], ["N", 0.8212, 0.9872, 0.0111], ["N", 0.6644, 0.1651, 0.0157], ["N", 0.833, 0.4991, 0.0123], ["N", 0.9969, 0.8368, 0.0109], ["N", 0.9919, 0.332, 0.0129], ["Ga", 0.1681, 0.6668, 0.0528], ["Ga", 0.3322, 0.9983, 0.0544], ["Ga", 0.1666, 0.1662, 0.0554], ["Ga", 0.3328, 0.4979, 0.0529], ["Ga", 0.4999, 0.8331, 0.0558], ["Ga", 0.4995, 0.3349, 0.0528], ["Ga", 0.6651, 0.6629, 0.0522], ["Ga", 0.8316, 0.9972, 0.0533], ["Ga", 0.6667, 0.167, 0.0552], ["Ga", 0.8339, 0.5004, 0.0532], ["Ga", 0.9997, 0.834, 0.0527], ["Ga", 0.9998, 0.3345, 0.0539], ["N", 0.0, 0.5, 0.0666], ["N", 0.1667, 0.8333, 0.0666], ["N", 0.0, 0.0, 0.0666], ["N", 0.1667, 0.3333, 0.0666], ["N", 0.3333, 0.6667, 0.0666], ["N", 0.3333, 0.1667, 0.0666], ["N", 0.5, 0.5, 0.0666], ["N", 0.6667, 0.8333, 0.0666], ["N", 0.5, 0.0, 0.0666], ["N", 0.6667, 0.3333, 0.0666], ["N", 0.8333, 0.6667, 0.0666], ["N", 0.8333, 0.1667, 0.0666], ["Ga", 0.0, 0.5, 0.1069], ["Ga", 0.1667, 0.8333, 0.1069], ["Ga", 0.0, 0.0, 0.1069], ["Ga", 0.1667, 0.3333, 0.1069], ["Ga", 0.3333, 0.6667, 0.1069], ["Ga", 0.3333, 0.1667, 0.1069], ["Ga", 0.5, 0.5, 0.1069], ["Ga", 0.6667, 0.8333, 0.1069], ["Ga", 0.5, 0.0, 0.1069], ["Ga", 0.6667, 0.3333, 0.1069], ["Ga", 0.8333, 0.6667, 0.1069], ["Ga", 0.8333, 0.1667, 0.1069], ["N", 0.1667, 0.6667, 0.1201], ["N", 0.3333, 1.0, 0.1201], ["N", 0.1667, 0.1667, 0.1201], ["N", 0.3333, 0.5, 0.1201], ["N", 0.5, 0.8333, 0.1201], ["N", 0.5, 0.3333, 0.1201], ["N", 0.6667, 0.6667, 0.1201], ["N", 0.8333, 1.0, 0.1201], ["N", 0.6667, 0.1667, 0.1201], ["N", 0.8333, 0.5, 0.1201], ["N", 0.0, 0.8333, 0.1201], ["N", 1.0, 0.3333, 0.1201], ["Ga", 0.1667, 0.6667, 0.1604], ["Ga", 0.3333, 1.0, 0.1604], ["Ga", 0.1667, 0.1667, 0.1604], ["Ga", 0.3333, 0.5, 0.1604], ["Ga", 0.5, 0.8333, 0.1604], ["Ga", 0.5, 0.3333, 0.1604], ["Ga", 0.6667, 0.6667, 0.1604], ["Ga", 0.8333, 1.0, 0.1604], ["Ga", 0.6667, 0.1667, 0.1604], ["Ga", 0.8333, 0.5, 0.1604], ["Ga", 0.0, 0.8333, 0.1604], ["Ga", 1.0, 0.3333, 0.1604], ["N", 0.0, 0.5, 0.1735], ["N", 0.1667, 0.8333, 0.1735], ["N", 0.0, 0.0, 0.1735], ["N", 0.1667, 0.3333, 0.1735], ["N", 0.3333, 0.6667, 0.1735], ["N", 0.3333, 0.1667, 0.1735], ["N", 0.5, 0.5, 0.1735], ["N", 0.6667, 0.8333, 0.1735], ["N", 0.5, 0.0, 0.1735], ["N", 0.6667, 0.3333, 0.1735], ["N", 0.8333, 0.6667, 0.1735], ["N", 0.8333, 0.1667, 0.1735], ["Ga", 0.0, 0.5, 0.2138], ["Ga", 0.1667, 0.8333, 0.2138], ["Ga", 0.0, 0.0, 0.2138], ["Ga", 0.1667, 0.3333, 0.2138], ["Ga", 0.3333, 0.6667, 0.2138], ["Ga", 0.3333, 0.1667, 0.2138], ["Ga", 0.5, 0.5, 0.2138], ["Ga", 0.6667, 0.8333, 0.2138], ["Ga", 0.5, 0.0, 0.2138], ["Ga", 0.6667, 0.3333, 0.2138], ["Ga", 0.8333, 0.6667, 0.2138], ["Ga", 0.8333, 0.1667, 0.2138], ["N", 0.1667, 0.6667, 0.227], ["N", 0.3333, 1.0, 0.227], ["N", 0.1667, 0.1667, 0.227], ["N", 0.3333, 0.5, 0.227], ["N", 0.5, 0.8333, 0.227], ["N", 0.5, 0.3333, 0.227], ["N", 0.6667, 0.6667, 0.227], ["N", 0.8333, 1.0, 0.227], ["N", 0.6667, 0.1667, 0.227], ["N", 0.8333, 0.5, 0.227], ["N", 0.0, 0.8333, 0.227], ["N", 1.0, 0.3333, 0.227], ["H", 0.3333, 1.0, 0.248], ["H", 0.1667, 0.1667, 0.248], ["H", 0.3333, 0.5, 0.248], ["H", 0.5, 0.8333, 0.248], ["H", 0.6667, 0.6667, 0.248], ["H", 0.6667, 0.1667, 0.248], ["H", 0.8333, 0.5, 0.248], ["H", 0.0, 0.8333, 0.248], ["H", 1.0, 0.3333, 0.248], ["O", 0.5545, 0.0882, 0.6139], ["Sr", 0.0822, 0.6901, 0.7629], ["O", 0.4955, 0.0101, 0.6791], ["Si", 0.0102, 0.3455, 0.6287], ["N", 0.9593, 0.6263, 0.854], ["N", 0.9706, 0.8924, 0.8482], ["Sr", 0.6662, 0.6957, 0.6471], ["Si", 0.0029, 0.6713, 0.9479], ["N", 0.1573, 0.9172, 0.6936], ["Sr", 0.3563, 0.8829, 0.6356], ["Sr", 0.0137, 0.9944, 0.783], ["N", 0.0028, 0.2981, 0.9204], ["Si", 0.9745, 0.3698, 0.892], ["Si", 0.1757, 0.7711, 0.7001], ["N", 0.0647, 0.1802, 0.9681], ["Sr", 0.47, 0.4437, 0.7038], ["O", 0.49, 0.5238, 0.8415], ["Si", 0.9407, 0.1638, 0.9413], ["Sr", 0.8335, 0.1224, 0.7211], ["Sr", 0.4139, 0.0413, 0.7424], ["N", 0.3132, 0.3014, 0.7464], ["O", 0.7502, 0.9371, 0.6859], ["O", 0.4065, 0.3639, 0.7994], ["Si", 0.7971, 0.6555, 0.7748], ["O", 0.3814, 0.8012, 0.8356], ["Si", 0.3742, 0.781, 0.8022], ["O", 0.4894, 0.6919, 0.9728], ["N", 0.2776, 0.0457, 0.6999], ["O", 0.6798, 0.8705, 0.6174], ["Sr", 0.8705, 0.8538, 0.8954], ["O", 0.9629, 0.3318, 0.6608], ["Sr", 0.2057, 0.7767, 0.8747], ["O", 0.2632, 0.0963, 0.9672], ["Si", 0.1608, 0.2465, 0.7286], ["O", 0.2391, 0.7236, 0.6744], ["O", 0.6647, 0.6795, 0.7661], ["O", 0.2289, 0.6435, 0.7932], ["O", 0.3852, 0.5511, 0.6626], ["O", 0.3138, 0.0313, 0.8832], ["O", 0.021, 0.634, 0.7052], ["O", 0.463, 0.4854, 0.6169], ["O", 0.4529, 0.6503, 0.738], ["O", 0.009, 0.6893, 0.9138], ["O", 0.0133, 0.5372, 0.96], ["O", 0.5428, 0.2098, 0.8584], ["Sr", 0.6879, 0.0737, 0.7896], ["Sr", 0.8859, 0.8324, 0.7112], ["Si", 0.3675, 0.3596, 0.9192], ["O", 0.9281, 0.7855, 0.758], ["Sr", 0.6746, 0.4472, 0.8369], ["O", 0.856, 0.0029, 0.9317], ["Sr", 0.4206, 0.6543, 0.8705], ["O", 0.2745, 0.7986, 0.7271], ["Si", 0.3756, 0.2574, 0.7734], ["O", 0.722, 0.6161, 0.6891], ["O", 0.8549, 0.6548, 0.9595], ["O", 0.6511, 0.2802, 0.9648], ["O", 0.8563, 0.043, 0.8105], ["O", 0.0985, 0.3526, 0.7364], ["O", 0.3611, 0.1119, 0.6479], ["O", 0.658, 0.8584, 0.8793], ["Si", 0.5731, 0.7532, 0.7593], ["Sr", 0.5842, 0.8479, 0.9286], ["O", 0.7603, 0.6031, 0.8908], ["O", 0.8119, 0.167, 0.9634], ["Sr", 0.7786, 0.4511, 0.7084], ["O", 0.7269, 0.2382, 0.749], ["N", 0.3136, 0.2367, 0.8509], ["O", 0.8976, 0.1985, 0.6135], ["O", 0.2131, 0.3876, 0.8251], ["Si", 0.9638, 0.7552, 0.8311], ["Sr", 0.0442, 0.1458, 0.8478], ["Sr", 0.717, 0.0607, 0.6465], ["O", 0.1408, 0.8088, 0.9604], ["Sr", 0.7121, 0.8081, 0.8305], ["N", 0.1764, 0.3676, 0.622], ["N", 0.847, 0.4146, 0.8964], ["O", 0.9265, 0.2664, 0.8644], ["Sr", 0.216, 0.544, 0.9311], ["N", 0.8169, 0.6734, 0.8094], ["O", 0.5326, 0.0007, 0.9669], ["Si", 0.7067, 0.3434, 0.7706], ["N", 0.7873, 0.5102, 0.7604], ["O", 0.5048, 0.7525, 0.7908], ["Sr", 0.3432, 0.9806, 0.9309], ["O", 0.1018, 0.8019, 0.8111], ["O", 0.6226, 0.1129, 0.9215], ["Sr", 0.4922, 0.8078, 0.699], ["O", 0.2159, 0.2078, 0.921], ["Si", 0.4325, 0.1195, 0.6788], ["Sr", 0.038, 0.4672, 0.8306], ["Sr", 0.6814, 0.1084, 0.8747], ["O", 0.2713, 0.096, 0.7816], ["O", 0.1251, 0.5127, 0.8828], ["O", 0.4587, 0.2999, 0.9024], ["Sr", 0.2858, 0.4811, 0.7732], ["O", 0.3895, 0.5015, 0.9075], ["O", 0.3545, 0.7794, 0.9119], ["Si", 0.8907, 0.5756, 0.8857], ["O", 0.2027, 0.2828, 0.6959], ["O", 0.5296, 0.2696, 0.7687], ["Sr", 0.3079, 0.0128, 0.8239], ["O", 0.788, 0.6089, 0.6179], ["N", 0.5536, 0.2848, 0.6854], ["Sr", 0.566, 0.3212, 0.6332], ["O", 0.4156, 0.9301, 0.788], ["O", 0.3469, 0.6542, 0.6157], ["N", 0.377, 0.374, 0.9563], ["O", 0.7456, 0.318, 0.8018], ["O", 0.6588, 0.9133, 0.7483], ["O", 0.0285, 0.0879, 0.7339], ["Si", 0.3545, 0.3791, 0.8315], ["Sr", 0.1569, 0.4771, 0.6909], ["Si", 0.2231, 0.2082, 0.9548], ["O", 0.9961, 0.4749, 0.6151], ["Si", 0.3389, 0.5151, 0.6301], ["O", 0.1399, 0.8255, 0.6162], ["Sr", 0.9868, 0.6466, 0.6448], ["Si", 0.6577, 0.146, 0.9532], ["Sr", 0.6797, 0.4333, 0.9274], ["Sr", 0.1563, 0.1075, 0.6624], ["Si", 0.4037, 0.1943, 0.8733]]}, "structure_after_r2scan": {"lattice_angstrom": [[9.567, 5.524, 0.0], [-9.567, 5.524, 0.0], [0.0, 0.0, 48.586]], "sites_fractional": [["Ga", 0.0045, 0.5013, 0.5769], ["Ga", 0.1651, 0.8365, 0.5797], ["Ga", 0.9982, 0.0006, 0.5702], ["Ga", 0.1714, 0.3376, 0.5798], ["Ga", 0.339, 0.6694, 0.5776], ["Ga", 0.3323, 0.1629, 0.586], ["Ga", 0.5004, 0.5021, 0.5774], ["Ga", 0.6718, 0.8403, 0.5793], ["Ga", 0.5071, 0.0055, 0.5781], ["Ga", 0.6709, 0.337, 0.5694], ["Ga", 0.8248, 0.6604, 0.5802], ["Ga", 0.8439, 0.1735, 0.5755], ["N", 0.1702, 0.6696, 0.5655], ["N", 0.3352, 0.9989, 0.5653], ["N", 0.1666, 0.1699, 0.5653], ["N", 0.3344, 0.5004, 0.5642], ["N", 0.5041, 0.8353, 0.5646], ["N", 0.5019, 0.3356, 0.565], ["N", 0.6661, 0.6689, 0.565], ["N", 0.8336, 0.0043, 0.5625], ["N", 0.6756, 0.172, 0.5633], ["N", 0.8403, 0.5044, 0.5636], ["N", 0.9935, 0.8293, 0.5651], ["N", 0.0092, 0.3399, 0.5632], ["Ga", 0.1683, 0.6679, 0.525], ["Ga", 0.3334, 0.0004, 0.5256], ["Ga", 0.1696, 0.17, 0.5246], ["Ga", 0.3329, 0.5001, 0.5243], ["Ga", 0.5004, 0.8332, 0.5247], ["Ga", 0.4971, 0.3329, 0.5243], ["Ga", 0.6666, 0.6671, 0.5249], ["Ga", 0.8318, 0.9997, 0.5229], ["Ga", 0.667, 0.1649, 0.523], ["Ga", 0.8363, 0.5027, 0.5233], ["Ga", 0.9995, 0.8306, 0.5241], ["Ga", 0.0025, 0.3347, 0.5238], ["N", 0.0, 0.5, 0.5109], ["N", 0.1667, 0.8333, 0.5109], ["N", 0.0, 0.0, 0.5109], ["N", 0.1667, 0.3333, 0.5109], ["N", 0.3333, 0.6667, 0.5109], ["N", 0.3333, 0.1667, 0.5109], ["N", 0.5, 0.5, 0.5109], ["N", 0.6667, 0.8333, 0.5109], ["N", 0.5, 0.0, 0.5109], ["N", 0.6667, 0.3333, 0.5109], ["N", 0.8333, 0.6667, 0.5109], ["N", 0.8333, 0.1667, 0.5109], ["Ga", 0.0, 0.5, 0.4706], ["Ga", 0.1667, 0.8333, 0.4706], ["Ga", 0.0, 0.0, 0.4706], ["Ga", 0.1667, 0.3333, 0.4706], ["Ga", 0.3333, 0.6667, 0.4706], ["Ga", 0.3333, 0.1667, 0.4706], ["Ga", 0.5, 0.5, 0.4706], ["Ga", 0.6667, 0.8333, 0.4706], ["Ga", 0.5, 0.0, 0.4706], ["Ga", 0.6667, 0.3333, 0.4706], ["Ga", 0.8333, 0.6667, 0.4706], ["Ga", 0.8333, 0.1667, 0.4706], ["N", 0.1667, 0.6667, 0.4574], ["N", 0.3333, 1.0, 0.4574], ["N", 0.1667, 0.1667, 0.4574], ["N", 0.3333, 0.5, 0.4574], ["N", 0.5, 0.8333, 0.4574], ["N", 0.5, 0.3333, 0.4574], ["N", 0.6667, 0.6667, 0.4574], ["N", 0.8333, 1.0, 0.4574], ["N", 0.6667, 0.1667, 0.4574], ["N", 0.8333, 0.5, 0.4574], ["N", 0.0, 0.8333, 0.4574], ["N", 1.0, 0.3333, 0.4574], ["Ga", 0.1667, 0.6667, 0.4171], ["Ga", 0.3333, 1.0, 0.4171], ["Ga", 0.1667, 0.1667, 0.4171], ["Ga", 0.3333, 0.5, 0.4171], ["Ga", 0.5, 0.8333, 0.4171], ["Ga", 0.5, 0.3333, 0.4171], ["Ga", 0.6667, 0.6667, 0.4171], ["Ga", 0.8333, 1.0, 0.4171], ["Ga", 0.6667, 0.1667, 0.4171], ["Ga", 0.8333, 0.5, 0.4171], ["Ga", 0.0, 0.8333, 0.4171], ["Ga", 1.0, 0.3333, 0.4171], ["N", 0.0, 0.5, 0.4039], ["N", 0.1667, 0.8333, 0.4039], ["N", 0.0, 0.0, 0.4039], ["N", 0.1667, 0.3333, 0.4039], ["N", 0.3333, 0.6667, 0.4039], ["N", 0.3333, 0.1667, 0.4039], ["N", 0.5, 0.5, 0.4039], ["N", 0.6667, 0.8333, 0.4039], ["N", 0.5, 0.0, 0.4039], ["N", 0.6667, 0.3333, 0.4039], ["N", 0.8333, 0.6667, 0.4039], ["N", 0.8333, 0.1667, 0.4039], ["Ga", 0.0, 0.5, 0.3637], ["Ga", 0.1667, 0.8333, 0.3637], ["Ga", 0.0, 0.0, 0.3637], ["Ga", 0.1667, 0.3333, 0.3637], ["Ga", 0.3333, 0.6667, 0.3637], ["Ga", 0.3333, 0.1667, 0.3637], ["Ga", 0.5, 0.5, 0.3637], ["Ga", 0.6667, 0.8333, 0.3637], ["Ga", 0.5, 0.0, 0.3637], ["Ga", 0.6667, 0.3333, 0.3637], ["Ga", 0.8333, 0.6667, 0.3637], ["Ga", 0.8333, 0.1667, 0.3637], ["N", 0.1667, 0.6667, 0.3505], ["N", 0.3333, 1.0, 0.3505], ["N", 0.1667, 0.1667, 0.3505], ["N", 0.3333, 0.5, 0.3505], ["N", 0.5, 0.8333, 0.3505], ["N", 0.5, 0.3333, 0.3505], ["N", 0.6667, 0.6667, 0.3505], ["N", 0.8333, 1.0, 0.3505], ["N", 0.6667, 0.1667, 0.3505], ["N", 0.8333, 0.5, 0.3505], ["N", 0.0, 0.8333, 0.3505], ["N", 1.0, 0.3333, 0.3505], ["H", 0.3333, 1.0, 0.3295], ["H", 0.1667, 0.1667, 0.3295], ["H", 0.3333, 0.5, 0.3295], ["H", 0.5, 0.8333, 0.3295], ["H", 0.6667, 0.6667, 0.3295], ["H", 0.6667, 0.1667, 0.3295], ["H", 0.8333, 0.5, 0.3295], ["H", 0.0, 0.8333, 0.3295], ["H", 1.0, 0.3333, 0.3295], ["Ga", 1.0, 0.5019, 0.9988], ["Ga", 0.1637, 0.8308, 0.9992], ["Ga", 0.0031, 0.0142, 0.9988], ["Ga", 0.1504, 0.3165, 0.0014], ["Ga", 0.3481, 0.6678, 0.0004], ["Ga", 0.3305, 0.1582, 0.0026], ["Ga", 0.4765, 0.4859, 0.9926], ["Ga", 0.6413, 0.8105, 0.9994], ["Ga", 0.5004, 0.9961, 0.0041], ["Ga", 0.6633, 0.3304, 0.0022], ["Ga", 0.8316, 0.6655, 0.9977], ["Ga", 0.8268, 0.1614, 0.0029], ["N", 0.1718, 0.6659, 0.0115], ["N", 0.3304, 0.9921, 0.0136], ["N", 0.1679, 0.1637, 0.0162], ["N", 0.3206, 0.4879, 0.012], ["N", 0.4981, 0.8335, 0.0169], ["N", 0.4956, 0.3315, 0.0121], ["N", 0.6574, 0.6508, 0.01], ["N", 0.8228, 0.9886, 0.011], ["N", 0.6649, 0.1655, 0.0156], ["N", 0.8333, 0.5004, 0.0124], ["N", 0.9975, 0.8377, 0.0109], ["N", 0.9929, 0.3323, 0.0129], ["Ga", 0.1683, 0.667, 0.0527], ["Ga", 0.3323, 0.9985, 0.054], ["Ga", 0.1667, 0.1662, 0.055], ["Ga", 0.3328, 0.4983, 0.0527], ["Ga", 0.5001, 0.8332, 0.0555], ["Ga", 0.4992, 0.3345, 0.0527], ["Ga", 0.665, 0.6632, 0.0519], ["Ga", 0.8317, 0.9971, 0.0528], ["Ga", 0.6666, 0.1669, 0.055], ["Ga", 0.8339, 0.5008, 0.0531], ["Ga", 0.9995, 0.8343, 0.0524], ["Ga", 0.9999, 0.3345, 0.0537], ["N", 0.0, 0.5, 0.0666], ["N", 0.1667, 0.8333, 0.0666], ["N", 0.0, 0.0, 0.0666], ["N", 0.1667, 0.3333, 0.0666], ["N", 0.3333, 0.6667, 0.0666], ["N", 0.3333, 0.1667, 0.0666], ["N", 0.5, 0.5, 0.0666], ["N", 0.6667, 0.8333, 0.0666], ["N", 0.5, 0.0, 0.0666], ["N", 0.6667, 0.3333, 0.0666], ["N", 0.8333, 0.6667, 0.0666], ["N", 0.8333, 0.1667, 0.0666], ["Ga", 0.0, 0.5, 0.1069], ["Ga", 0.1667, 0.8333, 0.1069], ["Ga", 0.0, 0.0, 0.1069], ["Ga", 0.1667, 0.3333, 0.1069], ["Ga", 0.3333, 0.6667, 0.1069], ["Ga", 0.3333, 0.1667, 0.1069], ["Ga", 0.5, 0.5, 0.1069], ["Ga", 0.6667, 0.8333, 0.1069], ["Ga", 0.5, 0.0, 0.1069], ["Ga", 0.6667, 0.3333, 0.1069], ["Ga", 0.8333, 0.6667, 0.1069], ["Ga", 0.8333, 0.1667, 0.1069], ["N", 0.1667, 0.6667, 0.1201], ["N", 0.3333, 1.0, 0.1201], ["N", 0.1667, 0.1667, 0.1201], ["N", 0.3333, 0.5, 0.1201], ["N", 0.5, 0.8333, 0.1201], ["N", 0.5, 0.3333, 0.1201], ["N", 0.6667, 0.6667, 0.1201], ["N", 0.8333, 1.0, 0.1201], ["N", 0.6667, 0.1667, 0.1201], ["N", 0.8333, 0.5, 0.1201], ["N", 0.0, 0.8333, 0.1201], ["N", 1.0, 0.3333, 0.1201], ["Ga", 0.1667, 0.6667, 0.1604], ["Ga", 0.3333, 1.0, 0.1604], ["Ga", 0.1667, 0.1667, 0.1604], ["Ga", 0.3333, 0.5, 0.1604], ["Ga", 0.5, 0.8333, 0.1604], ["Ga", 0.5, 0.3333, 0.1604], ["Ga", 0.6667, 0.6667, 0.1604], ["Ga", 0.8333, 1.0, 0.1604], ["Ga", 0.6667, 0.1667, 0.1604], ["Ga", 0.8333, 0.5, 0.1604], ["Ga", 0.0, 0.8333, 0.1604], ["Ga", 1.0, 0.3333, 0.1604], ["N", 0.0, 0.5, 0.1735], ["N", 0.1667, 0.8333, 0.1735], ["N", 0.0, 0.0, 0.1735], ["N", 0.1667, 0.3333, 0.1735], ["N", 0.3333, 0.6667, 0.1735], ["N", 0.3333, 0.1667, 0.1735], ["N", 0.5, 0.5, 0.1735], ["N", 0.6667, 0.8333, 0.1735], ["N", 0.5, 0.0, 0.1735], ["N", 0.6667, 0.3333, 0.1735], ["N", 0.8333, 0.6667, 0.1735], ["N", 0.8333, 0.1667, 0.1735], ["Ga", 0.0, 0.5, 0.2138], ["Ga", 0.1667, 0.8333, 0.2138], ["Ga", 0.0, 0.0, 0.2138], ["Ga", 0.1667, 0.3333, 0.2138], ["Ga", 0.3333, 0.6667, 0.2138], ["Ga", 0.3333, 0.1667, 0.2138], ["Ga", 0.5, 0.5, 0.2138], ["Ga", 0.6667, 0.8333, 0.2138], ["Ga", 0.5, 0.0, 0.2138], ["Ga", 0.6667, 0.3333, 0.2138], ["Ga", 0.8333, 0.6667, 0.2138], ["Ga", 0.8333, 0.1667, 0.2138], ["N", 0.1667, 0.6667, 0.227], ["N", 0.3333, 1.0, 0.227], ["N", 0.1667, 0.1667, 0.227], ["N", 0.3333, 0.5, 0.227], ["N", 0.5, 0.8333, 0.227], ["N", 0.5, 0.3333, 0.227], ["N", 0.6667, 0.6667, 0.227], ["N", 0.8333, 1.0, 0.227], ["N", 0.6667, 0.1667, 0.227], ["N", 0.8333, 0.5, 0.227], ["N", 0.0, 0.8333, 0.227], ["N", 1.0, 0.3333, 0.227], ["H", 0.3333, 1.0, 0.248], ["H", 0.1667, 0.1667, 0.248], ["H", 0.3333, 0.5, 0.248], ["H", 0.5, 0.8333, 0.248], ["H", 0.6667, 0.6667, 0.248], ["H", 0.6667, 0.1667, 0.248], ["H", 0.8333, 0.5, 0.248], ["H", 0.0, 0.8333, 0.248], ["H", 1.0, 0.3333, 0.248], ["O", 0.5547, 0.0243, 0.6135], ["Sr", 0.1393, 0.7792, 0.7721], ["O", 0.5411, 0.0261, 0.6839], ["Si", 0.0104, 0.3425, 0.6279], ["N", 0.9843, 0.6431, 0.8541], ["N", 0.948, 0.8842, 0.8493], ["Sr", 0.6697, 0.7009, 0.6463], ["Si", 0.0043, 0.6726, 0.9482], ["N", 0.1823, 0.9123, 0.6881], ["Sr", 0.3509, 0.8838, 0.6391], ["Sr", 0.9776, 0.9809, 0.7761], ["N", 0.0089, 0.3025, 0.921], ["Si", 0.9927, 0.3641, 0.8901], ["Si", 0.1921, 0.7684, 0.6995], ["N", 0.0667, 0.1791, 0.9676], ["Sr", 0.4616, 0.4223, 0.7088], ["O", 0.5101, 0.5368, 0.8371], ["Si", 0.9427, 0.1655, 0.9411], ["Sr", 0.813, 0.1118, 0.7148], ["Sr", 0.453, 0.0389, 0.7371], ["N", 0.2834, 0.2867, 0.7459], ["O", 0.7473, 0.9066, 0.6832], ["O", 0.3974, 0.3593, 0.7962], ["Si", 0.8055, 0.6563, 0.7728], ["O", 0.4157, 0.8239, 0.8354], ["Si", 0.3843, 0.7877, 0.803], ["O", 0.4895, 0.698, 0.9723], ["N", 0.3046, 0.047, 0.698], ["O", 0.7304, 0.8745, 0.6144], ["Sr", 0.8598, 0.8455, 0.8952], ["O", 0.9577, 0.3182, 0.6597], ["Sr", 0.2314, 0.8096, 0.8699], ["O", 0.2699, 0.1046, 0.9659], ["Si", 0.1413, 0.2343, 0.7253], ["O", 0.2802, 0.7247, 0.6781], ["O", 0.7171, 0.7489, 0.7714], ["O", 0.2326, 0.6512, 0.7965], ["O", 0.3923, 0.5423, 0.6622], ["O", 0.322, 0.0528, 0.8844], ["O", 0.0368, 0.6285, 0.6983], ["O", 0.4699, 0.4928, 0.6159], ["O", 0.4823, 0.6394, 0.7395], ["O", 0.0192, 0.683, 0.9143], ["O", 0.0103, 0.5365, 0.9605], ["O", 0.5598, 0.2266, 0.8616], ["Sr", 0.6908, 0.0827, 0.7887], ["Sr", 0.9167, 0.833, 0.7044], ["Si", 0.3837, 0.3844, 0.9213], ["O", 0.9304, 0.7548, 0.7505], ["Sr", 0.6968, 0.4643, 0.8383], ["O", 0.8539, 0.0059, 0.931], ["Sr", 0.4196, 0.646, 0.8686], ["O", 0.2704, 0.7946, 0.7293], ["Si", 0.3412, 0.2359, 0.7722], ["O", 0.7708, 0.6095, 0.6776], ["O", 0.8574, 0.6598, 0.959], ["O", 0.6525, 0.2821, 0.9652], ["O", 0.8585, 0.0475, 0.8078], ["O", 0.0775, 0.3395, 0.732], ["O", 0.4227, 0.1349, 0.6486], ["O", 0.6536, 0.8524, 0.8788], ["Si", 0.5855, 0.7633, 0.7601], ["Sr", 0.577, 0.8342, 0.9274], ["O", 0.7743, 0.5959, 0.89], ["O", 0.8137, 0.169, 0.9634], ["Sr", 0.7998, 0.4635, 0.7124], ["O", 0.712, 0.2421, 0.7495], ["N", 0.3347, 0.2547, 0.8495], ["O", 0.9034, 0.1969, 0.6118], ["O", 0.2305, 0.4066, 0.8245], ["Si", 0.9866, 0.774, 0.8327], ["Sr", 0.0585, 0.1389, 0.843], ["Sr", 0.7277, 0.048, 0.6443], ["O", 0.1435, 0.81, 0.9605], ["Sr", 0.7175, 0.8075, 0.8282], ["N", 0.1795, 0.3753, 0.6209], ["N", 0.8703, 0.4157, 0.8907], ["O", 0.9441, 0.2513, 0.8643], ["Sr", 0.2142, 0.5591, 0.9296], ["N", 0.8713, 0.6865, 0.8052], ["O", 0.5334, 0.0011, 0.9662], ["Si", 0.6647, 0.3313, 0.7704], ["N", 0.7133, 0.4931, 0.7597], ["O", 0.505, 0.7527, 0.79], ["Sr", 0.3452, 0.9845, 0.9305], ["O", 0.1511, 0.8524, 0.8215], ["O", 0.6304, 0.1327, 0.9213], ["Sr", 0.502, 0.7933, 0.6993], ["O", 0.2301, 0.2336, 0.921], ["Si", 0.4681, 0.1294, 0.6809], ["Sr", 0.0533, 0.4728, 0.8321], ["Sr", 0.6939, 0.1085, 0.8748], ["O", 0.228, 0.0834, 0.7841], ["O", 0.1453, 0.5043, 0.8809], ["O", 0.4689, 0.3254, 0.9023], ["Sr", 0.2747, 0.4836, 0.7708], ["O", 0.4114, 0.5324, 0.9113], ["O", 0.358, 0.7916, 0.9102], ["Si", 0.9136, 0.5824, 0.8851], ["O", 0.2008, 0.2726, 0.6937], ["O", 0.4862, 0.2264, 0.7682], ["Sr", 0.369, 0.068, 0.8203], ["O", 0.7832, 0.599, 0.6157], ["N", 0.5733, 0.2926, 0.6919], ["Sr", 0.6043, 0.3775, 0.6421], ["O", 0.4114, 0.9269, 0.7862], ["O", 0.3576, 0.6602, 0.6162], ["N", 0.3838, 0.3834, 0.958], ["O", 0.7019, 0.3061, 0.8017], ["O", 0.6389, 0.9174, 0.7465], ["O", 0.0076, 0.074, 0.7285], ["Si", 0.3688, 0.3907, 0.8288], ["Sr", 0.1555, 0.4699, 0.6878], ["Si", 0.2302, 0.2187, 0.9545], ["O", 0.9888, 0.4699, 0.6152], ["Si", 0.3444, 0.5163, 0.6297], ["O", 0.1389, 0.8262, 0.6165], ["Sr", 0.9762, 0.6458, 0.646], ["Si", 0.6592, 0.1477, 0.9535], ["Sr", 0.6944, 0.4055, 0.9221], ["Sr", 0.2005, 0.113, 0.659], ["Si", 0.4164, 0.2141, 0.8742]]}, "definitions": "The barrier for holes is the channel's valence edge less the insulator's, and that for electrons is the insulator's conduction edge less the channel's. By our own rule, the glass's valence edge passes over one filled level for every 20 anions, which in oxides usually puts it 0.2 to 0.7 eV under the highest, and with nitrogen can put it further. Its conduction edge passes over up to as many empty levels that are spread over fewer than ten atoms.", "run_times": ["r²SCAN and HSE06 on the channel's crystal (4 atoms): 11 s on 16 vCPUs (Intel Xeon).", "melt, quench and vibrations of the glass with PET-MAD, 6 runs (109 atoms): 2,587 to 2,991 s each on 4 vCPUs (AMD EPYC).", "r²SCAN relaxation of the glass in the DFT code, 6 runs (109 atoms): 108 to 742 s each on 16 vCPUs (AMD EPYC, Intel Xeon).", "levels of the glass in the DFT code, once with HSE06 and twice with dielectric-dependent PBE0, 6 runs (109 atoms): 178 to 311 s each on 16 vCPUs (AMD EPYC).", "melt and quench of the insulator on the channel with PET-MAD, 10 runs (290 atoms): 871 to 2,170 s each on 16 vCPUs (AMD EPYC, Intel Xeon).", "r²SCAN relaxation of the stack in the DFT code, 10 runs (380 atoms): 400 to 1,351 s each on 16 vCPUs (AMD EPYC, Intel Xeon)."]}